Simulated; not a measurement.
{"formula": "YAl3N4", "space_group": "Cm", "property": "a dopant's or impurity's charge states, levels and formation energy", "of": {"defect": "Mn on Y's site"}, "series": ["Guests on Y's site in YAl3N4 (Cm)", "Mn on Y's site in different crystals"], "results": {"r²SCAN": {"method": {"name": "r²SCAN supercell at one k-point, searched from several starting structures in PBEsol, corrected for its size, and set against HSE06's band edges, with the energies of the states that are stable or nearly so from a larger supercell of 144 atoms", "program": "VASP 6.6.1 for the supercells and the alignment of the band edges, and our DFT code for the host's permittivities, gap in HSE06 and competing phases, with our own scripts for the search, the relaxations and the size correction", "known_error": "As it's run here, against 45 measured levels of 3d metals on a site (19 in Si or Ge), this method was 0.21 eV off on average, or 17% of the gap (101% at worst), and mostly too high, where guessing mid-gap is 24% off. Any that it didn't find in the gap (8) count as at its edge. That missed our pass mark, since it often mistook the change from one guest to another. As it's run here, 30 levels of 3d metals were 0.19 eV from measured ones on average, or 22% of their mean depth, and mostly too high. Any that it didn't find in the gap (1) count as at its edge. The tests of the method as it's run here weren't blind: the calculation, and our rules for which values count, were refined after results on those cases had been seen, though nothing was fitted to them. With earlier builds and no larger supercell, a blind test passed our mark on 28 levels of Ti to Cu, nearly all in tetrahedral semiconductors, whose depths were 0.18 eV from measured ones on average (21% of the mean depth), though both in gaps of over 3.5 eV were 0.8 eV too high. Formation energies were checked only for 8 interstitial 3d metals in Si, and were 0.43 eV (16%) from measured ones on average, and mostly too low.", "formation_energies": "They are VASP's, all lowered by 0.04 eV, which is our DFT code's difference from it on single points at a charge of 0, each with its own elements. That is because VASP's PAW files here are lighter."}, "values": {"host_band_gap_in_HSE06_eV": 3.71, "stable_charges": [2, 1, 0, -1], "further_charges_may_be_stable": true, "transition_levels": [{"charges": "+2/+1", "above_valence_band_eV": 1.08, "below_conduction_band_eV": 2.63}, {"charges": "+1/0", "above_valence_band_eV": 1.77, "below_conduction_band_eV": 1.94}, {"charges": "0/-1", "above_valence_band_eV": 2.42, "below_conduction_band_eV": 1.29}], "formation_energy_with_fermi_level_at_valence_band_top_eV": {"+3": -3.19, "+2": -3.91, "+1": -2.83, "0": -1.06, "-1": 1.36, "-2": 5.93}, "formation_energy_with_fermi_level_in_mid_gap_eV": -1.06, "growth_for_these_energies": {"favours_the_defect": "most", "chemical_potentials_from_elements_at_0_K_eV": {"Mn": -0.43, "Y": -2.89}, "in_equilibrium_with": ["the phases into which the crystal would decompose, in its place", "N₂ gas at 1000 K and 1 bar", "solid Mn₃N₂ from the Materials Project", "solid YN from the Materials Project"]}, "unpaired_electrons": {"+2": 2, "+1": 3, "0": 4, "-1": 5}, "capture_of_a_carrier": {"charge_before": 1, "captures": "electron", "zero_phonon_line_eV": 1.94, "relaxation_energy_eV": 0.87, "mean_phonon_energy_meV": 75, "huang_rhys_factor": 11.6, "classical_barrier_to_nonradiative_capture_eV": 0.33, "emission_peak_if_radiative_eV": 1.07, "emission_width_at_300_K_eV": 0.64}}, "bader_charges": {"method": "Bader's partition of r²SCAN's density in our DFT code, on VASP's structures and spins, in units of e. They are usually much smaller than formal charges.", "by_the_cell's_charge": {"+2": {"guest": 1.64, "atom_that_it_replaces": 1.93, "nearest_neighbours": [{"element": "N", "count": 4, "mean_charge": -1.88, "in_the_perfect_crystal": -2.27}]}, "+1": {"guest": 1.57, "atom_that_it_replaces": 1.93, "nearest_neighbours": [{"element": "N", "count": 4, "mean_charge": -2.03, "in_the_perfect_crystal": -2.27}]}, "0": {"guest": 1.46, "atom_that_it_replaces": 1.93, "nearest_neighbours": [{"element": "N", "count": 4, "mean_charge": -2.17, "in_the_perfect_crystal": -2.27}]}, "−1": {"guest": 1.25, "atom_that_it_replaces": 1.93, "nearest_neighbours": [{"element": "N", "count": 4, "mean_charge": -2.28, "in_the_perfect_crystal": -2.27}]}}}, "second_code": {"method": "Our DFT code repeated the stable states in r²SCAN as single points on VASP's structures and spins, with its own PAW files and its own energies of the elements. It then searched each for a lower electronic state, with the spin free and the atoms held. The structures, the band edges, any change in a larger supercell and any hydrogen-like estimate are taken from the first calculation, so those aren't checked.", "levels_above_valence_band": {"(+2/+1)": {"VASP_eV": 1.08, "dft_eV": 1.14, "difference_as_percent_of_the_gap": 1.6}, "(+1/0)": {"VASP_eV": 1.77, "dft_eV": 1.81, "difference_as_percent_of_the_gap": 1.1}, "(0/−1)": {"VASP_eV": 2.42, "dft_eV": 2.46, "difference_as_percent_of_the_gap": 0.9}}, "formation_energy_from_the_elements_in_mid_gap": {"VASP_eV": 1.45, "dft_eV": 1.4, "difference_as_percent": -3.0}, "search_by_charge": {"+2": "It found no state more than 0.05 eV lower.", "+1": "It found no state more than 0.05 eV lower.", "0": "It found no state more than 0.05 eV lower.", "−1": "It found no state more than 0.05 eV lower."}}}, "HSE06": {"method": {"name": "HSE06 supercell at one k-point, with the atoms relaxed from where r²SCAN left them after a search in PBEsol, and corrected for its size, with r²SCAN's changes of energy in a larger supercell of 144 atoms", "program": "Our DFT code, after the semilocal runs in VASP 6.6.1, with our own scripts for the search, the relaxations and the size correction", "known_error": "As it's run here, against 45 measured levels of 3d metals on a site (19 in Si or Ge), this method was 0.18 eV off on average, or 16% of the gap (101% at worst), where guessing mid-gap is 24% off. Any that it didn't find in the gap (7) count as at its edge. That missed our pass mark, since it often mistook the change from one guest to another. As it's run here, 30 levels of 3d metals were 0.18 eV from measured ones on average, or 21% of their mean depth. Any that it didn't find in the gap (5) count as at its edge. The tests of the method as it's run here weren't blind: the calculation, and our rules for which values count, were refined after results on those cases had been seen, though nothing was fitted to them."}, "values": {"host_band_gap_eV": 3.73, "stable_charges": [2, 1, 0, -1], "transition_levels": [{"charges": "+2/+1", "above_valence_band_eV": 0.63, "below_conduction_band_eV": 3.1}, {"charges": "+1/0", "above_valence_band_eV": 1.29, "below_conduction_band_eV": 2.44}, {"charges": "0/-1", "above_valence_band_eV": 2.1, "below_conduction_band_eV": 1.63}], "capture_of_a_carrier": {"charge_before": -1, "captures": "hole", "zero_phonon_line_eV": 2.1, "relaxation_energy_eV": 0.78, "mean_phonon_energy_meV": 75, "huang_rhys_factor": 10.4, "classical_barrier_to_nonradiative_capture_eV": 0.56, "emission_peak_if_radiative_eV": 1.32, "emission_width_at_300_K_eV": 0.6}}}, "DD-RSH-CAM": {"method": {"name": "DD-RSH-CAM supercell at one k-point, with the atoms relaxed from where r²SCAN left them after a search in PBEsol, and corrected for its size, with r²SCAN's changes of energy in a larger supercell of 144 atoms", "program": "Our DFT code, after the semilocal runs in VASP 6.6.1, with our own scripts for the search, the relaxations and the size correction", "known_error": "As it's run here, against 42 measured levels of 3d metals on a site (19 in Si or Ge), this method was 0.23 eV off on average, or 19% of the gap (89% at worst), where guessing mid-gap is 24% off. Any that it didn't find in the gap (7) count as at its edge. That missed our pass mark, since it often mistook the change from one guest to another. It gave no value for 3 more. As it's run here, 27 levels of 3d metals were 0.44 eV from measured ones on average, or 51% of their mean depth. We count that as a miss. Any that it didn't find in the gap (7) count as at its edge. It gave no value for 3 more, which may be the harder ones. The tests of the method as it's run here weren't blind: the calculation, and our rules for which values count, were refined after results on those cases had been seen, though nothing was fitted to them."}, "values": {"host_band_gap_eV": 4.26, "stable_charges": null, "transition_levels": [{"charges": "+1/0", "above_valence_band_eV": 1.15, "below_conduction_band_eV": 3.1}, {"charges": "0/-1", "above_valence_band_eV": 2.12, "below_conduction_band_eV": 2.14}], "capture_of_a_carrier": {"charge_before": 0, "captures": "electron", "zero_phonon_line_eV": 2.14, "relaxation_energy_eV": 0.82, "mean_phonon_energy_meV": 87, "huang_rhys_factor": 9.5, "classical_barrier_to_nonradiative_capture_eV": 0.53, "emission_peak_if_radiative_eV": 1.32, "emission_width_at_300_K_eV": 0.65}}}}, "agreement": "The functionals r²SCAN and HSE06 agree that this defect can turn positive (a donor level) or negative (an acceptor level), and that it is stable at a charge of +2, +1, 0 and −1. A level counts here however deep it is, and needn't dope the crystal. Further charges may be stable in r²SCAN. The defect has no settled list of charges in DD-RSH-CAM. Of the levels that can be compared, (+1/0) differs most: r²SCAN, HSE06 and DD-RSH-CAM put it 48%, 35% and 27% of the way up their gaps, and differ by 21% of the gap. These results aren't independent: the hybrids start from r²SCAN's structures and spins, or from each other's, and try no other charge, and r²SCAN takes HSE06's band edges.", "formation_energy_from_the_elements_in_mid_gap": {"about": "The guest comes from its element at 0 K, and any atom that it replaces returns to its own, so no compound limits their chemical potentials. The Fermi level is in the middle of HSE06's gap, and each method has its own lowest charge there. The elements have r²SCAN's structures and magnetic orders in each method, but for weak moments and moves worth under 0.05 eV, and any change that r²SCAN found in a larger supercell is added in each. Unless it's noted otherwise, the r²SCAN and rev-vdW-DF2 values are VASP's, shifted by our DFT code's difference from it on single points in r²SCAN. The HSE06 value comes from the same code and supercells as its levels, with no dispersion forces. The rev-vdW-DF2 value comes from single points in VASP on r²SCAN's structures and spins, at each charge within 0.5 eV of the lowest in r²SCAN. HSE06's and rev-vdW-DF2's formation energies haven't been checked against measurements. The charge in mid-gap is 0 in r²SCAN, 0 in HSE06, +1 in rev-vdW-DF2. HSE06's value rests on elemental Mn and Y, and a hybrid is poorly suited to a magnetic metal.", "r²SCAN": {"program": "VASP, shifted towards our DFT code", "charge": 0, "energy_eV": 1.4}, "HSE06": {"program": "our DFT code", "charge": 0, "energy_eV": 1.23, "by_charge_with_fermi_level_at_valence_band_top_eV": {"+2": -0.69, "+1": -0.06, "0": 1.23, "−1": 3.33}}, "rev-vdW-DF2": {"program": "VASP, shifted towards our DFT code", "charge": 1, "energy_eV": 1.61}, "agreement": {"on_the_sign": "they agree", "spread_eV": 0.38, "spread_as_percent_of_the_mean_size": 27}}, "explaining_quantities": {"about": "These are for the first supercell, and the charges that came out stable, except those whose energy is only an estimate. Each functional relaxes from the last one's structure, and stops once it's predicted to gain under 8 meV more (16 in r²SCAN, after its first step), so distances may be a few hundredths of an Å off its own minimum, or still the last one's. One k-point can split bonds that should be equal, by as much as 6% for a soft centre in a narrow gap, and so a splitting of that size doesn't show a real distortion. A guest's move off its site may be false too. Orbitals are Kohn–Sham ones at the supercell's one k-point, which misses the band edges, and count from that functional's own valence-band top with no correction for the cell's charge, so they aren't transition levels. The nearest atoms needn't all be bonded.", "host_band_edges_on_r²SCAN's_structure_with_the_mean_potentials_aligned": {"r²SCAN": {"valence_band_top_eV": 0.0, "conduction_band_bottom_eV": 2.99}, "HSE06": {"valence_band_top_eV": -0.67, "conduction_band_bottom_eV": 3.04}}, "host_static_permittivity_in_r²SCAN_principal_values": [9.7, 9.8, 11.6], "r²SCAN": {"moments_and_shares": "within VASP's atomic spheres", "nearest_atoms_of_the_replaced_atom_Å": {"N": [2.13, 2.13, 2.2, 2.21]}, "by_charge": {"+2": {"nearest_atoms_Å": {"N": [1.77, 1.77, 1.87, 1.87]}, "guest_off_its_site_Å": 0.02, "largest_move_of_a_host_atom_Å": 0.36, "the_cell's_moment_μB": 2, "moment_on_the_guest_μB": 1.97, "highest_filled_orbital": {"eV": -0.07, "percent_on_the_guest": 9}, "lowest_empty_orbital": {"eV": 1.2, "percent_on_the_guest": 56}}, "+1": {"nearest_atoms_Å": {"N": [1.85, 1.85, 1.93, 1.94]}, "guest_off_its_site_Å": 0.02, "largest_move_of_a_host_atom_Å": 0.31, "the_cell's_moment_μB": 3, "moment_on_the_guest_μB": 2.82, "highest_filled_orbital": {"eV": 0.74, "percent_on_the_guest": 49}, "lowest_empty_orbital": {"eV": 1.51, "percent_on_the_guest": 59}}, "0": {"nearest_atoms_Å": {"N": [1.89, 1.9, 2.05, 2.06]}, "guest_off_its_site_Å": 0.04, "largest_move_of_a_host_atom_Å": 0.24, "the_cell's_moment_μB": 4, "moment_on_the_guest_μB": 3.58, "highest_filled_orbital": {"eV": 1.16, "percent_on_the_guest": 56}, "lowest_empty_orbital": {"eV": 1.75, "percent_on_the_guest": 54}}, "-1": {"nearest_atoms_Å": {"N": [2.02, 2.02, 2.1, 2.11]}, "guest_off_its_site_Å": 0.06, "largest_move_of_a_host_atom_Å": 0.14, "the_cell's_moment_μB": 5, "moment_on_the_guest_μB": 4.2, "highest_filled_orbital": {"eV": 1.49, "percent_on_the_guest": 55}, "lowest_empty_orbital": {"eV": 3.84, "percent_on_the_guest": 0}}}}, "HSE06": {"moments_and_shares": "Hirshfeld's and Voronoi's, in our DFT code", "nearest_atoms_of_the_replaced_atom_Å": {"N": [2.12, 2.12, 2.19, 2.21]}, "by_charge": {"+2": {"nearest_atoms_Å": {"N": [1.75, 1.75, 1.85, 1.85]}, "guest_off_its_site_Å": 0.02, "largest_move_of_a_host_atom_Å": 0.37, "the_cell's_moment_μB": 2, "moment_on_the_guest_μB": 2.05, "highest_filled_orbital": {"eV": -0.09, "percent_on_the_guest": 1}, "lowest_empty_orbital": {"eV": 2.15, "percent_on_the_guest": 43}}, "+1": {"nearest_atoms_Å": {"N": [1.84, 1.84, 1.92, 1.94]}, "guest_off_its_site_Å": 0.02, "largest_move_of_a_host_atom_Å": 0.31, "the_cell's_moment_μB": 3, "moment_on_the_guest_μB": 2.91, "highest_filled_orbital": {"eV": 0.38, "percent_on_the_guest": 26}, "lowest_empty_orbital": {"eV": 2.42, "percent_on_the_guest": 46}}, "0": {"nearest_atoms_Å": {"N": [1.88, 1.88, 2.07, 2.07]}, "guest_off_its_site_Å": 0.04, "largest_move_of_a_host_atom_Å": 0.24, "the_cell's_moment_μB": 4, "moment_on_the_guest_μB": 3.64, "highest_filled_orbital": {"eV": 0.75, "percent_on_the_guest": 30}, "lowest_empty_orbital": {"eV": 2.72, "percent_on_the_guest": 44}}, "-1": {"nearest_atoms_Å": {"N": [2.03, 2.03, 2.1, 2.11]}, "guest_off_its_site_Å": 0.06, "largest_move_of_a_host_atom_Å": 0.12, "the_cell's_moment_μB": 5, "moment_on_the_guest_μB": 4.33, "highest_filled_orbital": {"eV": 1.25, "percent_on_the_guest": 36}, "lowest_empty_orbital": {"eV": 4.61, "percent_on_the_guest": 1}}}}, "DD-RSH-CAM": {"moments_and_shares": "Hirshfeld's and Voronoi's, in our DFT code", "nearest_atoms_of_the_replaced_atom_Å": {"N": [2.12, 2.12, 2.19, 2.21]}, "by_charge": {"+3": {"is_settled": false, "nearest_atoms_Å": {"N": [1.82, 1.82, 1.95, 1.96]}, "guest_off_its_site_Å": 0.02, "largest_move_of_a_host_atom_Å": 0.31, "the_cell's_moment_μB": 1, "moment_on_the_guest_μB": 3.38, "highest_filled_orbital": {"eV": 0.02, "percent_on_the_guest": 0}, "lowest_empty_orbital": {"eV": 2.1, "percent_on_the_guest": 17}}, "+1": {"is_settled": false, "nearest_atoms_Å": {"N": [1.88, 1.88, 1.98, 1.99]}, "guest_off_its_site_Å": 0.03, "largest_move_of_a_host_atom_Å": 0.27, "the_cell's_moment_μB": 3, "moment_on_the_guest_μB": 3.68, "highest_filled_orbital": {"eV": 0.08, "percent_on_the_guest": 11}, "lowest_empty_orbital": {"eV": 2.53, "percent_on_the_guest": 30}}, "0": {"is_settled": false, "nearest_atoms_Å": {"N": [1.9, 1.9, 2.09, 2.1]}, "guest_off_its_site_Å": 0.04, "largest_move_of_a_host_atom_Å": 0.22, "the_cell's_moment_μB": 4, "moment_on_the_guest_μB": 3.93, "highest_filled_orbital": {"eV": 0.33, "percent_on_the_guest": 15}, "lowest_empty_orbital": {"eV": 3.18, "percent_on_the_guest": 38}}, "-1": {"is_settled": false, "nearest_atoms_Å": {"N": [2.05, 2.05, 2.13, 2.13]}, "guest_off_its_site_Å": 0.05, "largest_move_of_a_host_atom_Å": 0.09, "the_cell's_moment_μB": 5, "moment_on_the_guest_μB": 4.5, "highest_filled_orbital": {"eV": 0.85, "percent_on_the_guest": 22}, "lowest_empty_orbital": {"eV": 5.23, "percent_on_the_guest": 1}}}}}, "structure": {"host": {"relaxed_in": "r²SCAN", "relaxed_by": "our DFT code", "cell": {"a": 11.845, "b": 3.271, "c": 5.736, "beta": 118.34}, "sites": [["Y", "2a", 0, 0, 0], ["Al", "2a", 0.2359, 0, 0.8852], ["Al", "2a", 0.4979, 0, 0.4855], ["Al", "2a", 0.7508, 0, 0.414], ["N", "2a", 0.053, 0, 0.6809], ["N", "2a", 0.3036, 0, 0.2896], ["N", "2a", 0.5731, 0, 0.2669], ["N", "2a", 0.7878, 0, 0.784]], "starting_structure": "an ordered model of a disordered alloy, made by putting other elements into a structure from the Materials Project or the Crystallography Open Database and relaxing it with the learned potential PET-OMat"}, "defect_in_r²SCAN": {"supercell_vectors_Å": [[0.0, -9.812, 0.0], [9.133, 0.0, 5.029], [-8.634, -4.906, 5.067]], "the_16_nearest_atoms_from_the_guest_by_charge_Å": {"+2": [["N", 0.13, -1.34, 1.15], ["N", 0.13, 1.34, 1.15], ["N", 1.29, 0.0, -1.35], ["N", -1.62, 0.0, -0.93], ["Al", 3.12, 0.0, -0.48], ["Al", -1.38, -1.57, 2.41], ["Al", -1.38, 1.57, 2.41], ["Al", -1.23, 0.0, -2.96], ["Al", 1.92, -1.57, 2.05], ["Al", 1.92, 1.57, 2.05], ["Y", 0.04, -3.22, 0.0], ["Y", 0.04, 3.22, 0.0], ["Al", -2.75, 1.68, -0.51], ["Al", -2.75, -1.67, -0.51], ["N", 2.92, 0.0, 1.5], ["Al", 1.33, 1.68, -2.57]], "+1": [["N", 0.12, -1.36, 1.25], ["N", 0.12, 1.36, 1.25], ["N", -1.66, 0.0, -0.97], ["N", 1.31, 0.0, -1.44], ["Al", 3.08, 0.0, -0.49], ["Al", -1.27, 0.0, -2.93], ["Y", 0.03, -3.19, 0.03], ["Y", 0.03, 3.2, 0.03], ["Al", 1.86, -1.56, 2.08], ["Al", 1.86, 1.56, 2.08], ["Al", -1.36, -1.56, 2.45], ["Al", -1.35, 1.57, 2.45], ["Al", -2.75, 1.65, -0.5], ["Al", -2.75, -1.65, -0.5], ["N", 2.9, 0.0, 1.52], ["Al", 1.33, 1.65, -2.56]], "0": [["N", 0.14, 1.41, 1.26], ["N", 0.2, -1.41, 1.25], ["N", -1.76, 0.04, -1.04], ["N", 1.41, -0.03, -1.5], ["Al", 3.09, -0.01, -0.54], ["Al", -1.29, -1.57, 2.41], ["Al", -1.32, 1.58, 2.42], ["Al", 1.87, 1.56, 2.06], ["Y", 0.06, -3.19, 0.0], ["Y", 0.05, 3.19, 0.0], ["Al", -1.28, 0.01, -2.94], ["Al", 1.9, -1.57, 2.06], ["Al", -2.73, -1.61, -0.56], ["Al", -2.73, 1.63, -0.56], ["N", 2.92, 0.0, 1.48], ["Al", 1.38, 1.61, -2.57]], "-1": [["N", 0.18, -1.51, 1.33], ["N", 0.18, 1.51, 1.33], ["N", -1.83, 0.0, -1.02], ["N", 1.47, 0.0, -1.51], ["Al", 3.09, 0.0, -0.5], ["Al", -1.29, 0.0, -2.87], ["Y", 0.06, -3.19, 0.04], ["Al", -1.27, -1.59, 2.46], ["Y", 0.06, 3.19, 0.04], ["Al", -1.27, 1.59, 2.45], ["Al", -2.73, -1.61, -0.52], ["Al", -2.73, 1.62, -0.52], ["Al", 1.87, -1.58, 2.09], ["Al", 1.87, 1.58, 2.09], ["N", 2.92, 0.0, 1.53], ["Al", 1.4, 1.62, -2.52]]}}}, "notes": {"on all the methods": ["Charges from +4 to −2 were calculated, in a supercell of 72 atoms whose images lie 9.8 Å apart. There, at one mean-value k-point, away from Γ, VASP relaxed 64 defect structures with PBEsol, and then, with r²SCAN, the best at each charge that the defect held. A relaxation stops, often at its first step in the second functional, once it is predicted to gain under 4 meV more in the first or 8 meV in the second (16 after its first step), and that gain is counted. One that runs out of steps may have up to 50 meV left. The size correction (after Kumagai and Oba) uses a static permittivity of 9.7 to 11.6 by axis. Of the structures in PBEsol, 16 began from random distortions, at charges of +2, +1, 0 and −1. Where PBEsol left other forms near the best there, the lowest few were relaxed in r²SCAN too. That stage found no clearly lower state that is counted.", "Only the nearest neighbours are listed, so longer bonds may be left out.", "Every value leaves out spin–orbit coupling, which in r²SCAN hardly changes the host's gap.", "The host was relaxed with its symmetry kept. On a coarser k-mesh that both codes took, VASP's gap with the supercell's PAW files differs from our DFT code's in HSE06 by −0.021 eV (−0.6%), and in DD-RSH-CAM by −0.032 eV (−0.8%).", "DD-RSH-CAM's share of exact exchange comes from the electronic permittivity in r²SCAN, and wasn't made self-consistent. Fitted to the screening in the random-phase approximation on r²SCAN's bands, its inverse range is 1.39 Å⁻¹.", "The search can still miss a lower structure. In 91 settled defects of a random sample, twelve further random starting structures at each charge that they held lowered the least energy at some Fermi level by over 0.1 eV in 11, in r²SCAN's first supercell. The median of those falls was 0.4 eV (17% of the gap), and the largest 1.9 eV. Counting unstable charges too, 27 of 424 states fell by over 0.1 eV. This record's values include no such further random structures.", "To scale any error here, 0.1 eV is 2.7% of this crystal's gap in HSE06. The tests and other runs of ours that the methods' notes cite mostly used earlier builds of the programs."], "on r²SCAN": ["Its formation energy is below zero at every Fermi level, so either the crystal takes up this defect in bulk, or a competing phase that would limit it isn't listed.", "Aligned by the mean electrostatic potential, HSE06's valence-band top lies 0.67 eV below r²SCAN's, and its conduction-band bottom 0.05 eV above r²SCAN's, whose gap is 2.99 eV with the supercell's settings. Unless it is said below, a deep level stays put while those edges move, so its depth changes by that edge's shift.", "With r²SCAN, VASP also relaxed the states that are stable or nearly so in a larger supercell, of 144 atoms whose images lie 12.4 Å apart, and corrected them likewise. That changed their energies by −0.06 eV at +2, −0.07 eV at +1, −0.08 eV at 0 and −0.08 eV at −1. The results include those changes, while the structures and the relaxation that follows a capture are the first cell's. Any other charge takes the change of the nearest one that was repeated. Counting from the valence-band top, the first cell alone gave (+2/+1) at 1.09 eV; (+1/0) at 1.79 eV; (0/−1) at 2.42 eV.", "At a charge of +2, with two unpaired electrons and 90% of the atoms' spin on one Mn, it has 4 N at 1.77 to 1.87 Å, where Y had 4 N at 2.12 to 2.21 Å. At a charge of +1, with three unpaired electrons and 94% of the atoms' spin on one Mn, it has 4 N at 1.85 to 1.94 Å, where Y had 4 N at 2.12 to 2.21 Å. At a charge of 0, with four unpaired electrons and 94% of the atoms' spin on one Mn, it has 4 N at 1.89 to 2.06 Å, where Y had 4 N at 2.12 to 2.21 Å. At a charge of −1, with five unpaired electrons and 93% of the atoms' spin on one Mn, it has 4 N at 2.02 to 2.11 Å, where Y had 4 N at 2.12 to 2.21 Å.", "These energies put the crystal 276 meV per atom above its competing phases of other formulas, so it is taken as level with them, which narrows the chemical potentials' range or fixes them.", "At a charge of +1 the defect can capture an electron from the conduction-band bottom, which frees 1.94 eV. The atoms then move, by 1.1 amu^½ Å in mass-weighted distance, and give 0.87 eV to phonons, so the emission peaks at 1.07 eV. Of that relaxation, 0.20 eV is the correction for the cell's size, mostly for the ions' polarisation beyond it. The motion and its forces are only those within the cell. By the forces that set off that motion, the phonons' mean energy is 75 meV, and so the Huang–Rhys factor is 12. That makes the band 0.60 eV wide at half its height in the cold, and 0.64 eV at 300 K. The two states' parabolas cross 0.33 eV up, which is the classical barrier to capture without light. Any error in HSE06's gap passes into these energies. Stiff modes rule the phonons' mean energy, so the Huang–Rhys factor is a lower bound. This isn't the light of a transition within Mn's own d or f shells, which wasn't calculated. In our tests of an earlier version of this method in GaN, emission peaks were 0.15 to 0.9 eV too low, or 4 to 26% of its gap.", "Where Mn has a partly filled d or f shell, its levels are less sure, since r²SCAN misplaces such a shell. At a charge of +4 a state with two unpaired electrons lay lowest in PBEsol, but had some of its charge in a band. So the one that was kept, with no unpaired electrons, may be an excited state, and that charge more stable than it seems.", "No formation energy is given at a charge of +4, where the spin that lay lowest in PBEsol had some of its charge in a band, so that the one that was kept may be an excited state.", "N₂ is taken as no richer than at 1000 K and 1 bar, and all else is at 0 K. No growth is in equilibrium with so unstable a crystal. ", "At a charge of +3, where it isn't stable, the last carriers may be the band's own, which only so small a cell holds near the defect. HSE06 often makes so wide a gap too narrow, by a few tenths of an eV or, in the widest, by over 2 eV, so levels may lie further from one edge or both than is given, and one just inside the true gap may be missed. The edges' error also passes into the formation energies of charged states, and of those with a shallow or localised carrier.", "The chemical potentials rest on energies at 0 K in r²SCAN, by our DFT code, of the elements, the host and any competing phases, each relaxed within its symmetry and searched for lower magnetic states in small cells. Those phases were picked from lists of known and predicted crystals by earlier calculations and learned potentials' estimates, so one may have been missed. Unmeasured cells that seem to be only the host with a little of the guest weren't counted."], "on HSE06": ["Our DFT code then relaxed the perfect cell and eight of the defect's structures in HSE06, on the same lattice. The perfect cell's atoms moved by up to 0.01 Å, which gained 0.02 eV, and the defect's structures were given the same moves beforehand. The valence-band top and the gap of 3.73 eV are HSE06's by our DFT code for the crystal's own cell, whose atoms were relaxed likewise, but on a k-mesh and with its symmetry kept. That widened the gap by 0.02 eV.", "At each structure's end our DFT code searched for a lower electronic state, with the net spin free. The atoms were held in that search, so it can miss a state that is lower only once they have moved. For the states that count it found none more than 0.03 eV lower.", "With r²SCAN, VASP also relaxed the states that are stable or nearly so in a larger supercell, of 144 atoms whose images lie 12.4 Å apart, and corrected them likewise. That changed their energies by −0.06 eV at +2, −0.07 eV at +1, −0.08 eV at 0 and −0.08 eV at −1. HSE06 wasn't run in that cell, and its energies at those charges are given the same changes. Any other charge takes the change of the nearest one that was repeated.", "As the Fermi level rises through the gap, the defect's charge goes from +2 to +1, then 0, then −1. (+2/+1) lies 0.63 eV above the valence-band top and 3.10 eV below the conduction-band bottom. (+1/0) lies 1.29 eV above the valence-band top and 2.44 eV below the conduction-band bottom. (0/−1) lies 2.10 eV above the valence-band top and 1.63 eV below the conduction-band bottom.", "Counting from the valence-band top, the study from r²SCAN's energies, in HSE06's gap of 3.71 eV on r²SCAN's structure, has (+2/+1) at 1.08 eV; (+1/0) at 1.77 eV; (0/−1) at 2.42 eV.", "At a charge of +2, with two unpaired electrons and 89% of the atoms' spin on one Mn, it has 4 N at 1.75 to 1.85 Å, where Y had 4 N at 2.12 to 2.21 Å. At a charge of +1, with three unpaired electrons and 93% of the atoms' spin on one Mn, it has 4 N at 1.84 to 1.94 Å, where Y had 4 N at 2.12 to 2.21 Å. At a charge of 0, with four unpaired electrons and 91% of the atoms' spin on one Mn, it has 4 N at 1.88 to 2.07 Å, where Y had 4 N at 2.12 to 2.21 Å. At a charge of −1, with five unpaired electrons and 87% of the atoms' spin on one Mn, it has 4 N at 2.03 to 2.11 Å, where Y had 4 N at 2.12 to 2.21 Å.", "The defect's own relaxation in HSE06 gained 0.21 eV at +4, 0.02 eV at +3, 0.01 eV at +2, 0.01 eV at +1, 0.02 eV at 0, 0.01 eV at −1 and 0.03 eV at −2.", "At a charge of −1 the defect can capture a hole from the valence-band top, which frees 2.10 eV. The atoms then move, by 1.1 amu^½ Å in mass-weighted distance, and give 0.78 eV to phonons, so the emission peaks at 1.32 eV. Of that relaxation, 0.21 eV is the correction for the cell's size, mostly for the ions' polarisation beyond it. The motion and its forces are only those within the cell. By the forces that set off that motion, the phonons' mean energy is 75 meV, and so the Huang–Rhys factor is 10. That makes the band 0.57 eV wide at half its height in the cold, and 0.60 eV at 300 K. The two states' parabolas cross 0.56 eV up, which is the classical barrier to capture without light. Any error in HSE06's gap passes into these energies. Stiff modes rule the phonons' mean energy, so the Huang–Rhys factor is a lower bound. This isn't the light of a transition within Mn's own d or f shells, which wasn't calculated. This hybrid's light, as it's calculated here, wasn't checked against measurement.", "Where Mn has a partly filled d or f shell, its levels are less sure, since its starting structures and spins come from semilocal functionals, and a hybrid too can misplace such a shell.", "These further numbers aren't settled. Another state at a charge of +4 isn't counted, since a carrier is held only weakly or loosely, and a distortion that wasn't calculated might trap it. If it is counted, then by HSE06's own states, at +4, +3, +2, +1, 0, −1 and −2, the uncounted state at a charge of +4 misses being stable by 1.26 eV.", "HSE06 often makes so wide a gap too narrow, by a few tenths of an eV or, in the widest, by over 2 eV, so levels may lie further from one edge or both than is given, and one just inside the true gap may be missed."], "on DD-RSH-CAM": ["Our DFT code then relaxed the perfect cell and eight of the defect's structures in DD-RSH-CAM, on the same lattice. The perfect cell's atoms moved by up to 0.01 Å, which gained 0.03 eV, and the defect's structures were given the same moves beforehand. The valence-band top and the gap of 4.26 eV are DD-RSH-CAM's by our DFT code for the crystal's own cell, whose atoms were relaxed likewise, but on a k-mesh and with its symmetry kept. That widened the gap by 0.04 eV. DD-RSH-CAM's share of exact exchange falls from 100% at short range to 20% at long range, which is the inverse of the crystal's electronic permittivity, and is half way between at 0.3 Å.", "At a charge of +3 the last holes include some on the host's atoms, up to 6.8 Å from the guest. Their level of 0.44 eV is hardly deeper, if at all, than that of a hole in the perfect crystal, which we estimate at 0.55 eV. So that charge isn't counted. Whether a charge more positive than +1 is stable isn't known.", "At each structure's end our DFT code searched for a lower electronic state, with the net spin free. The atoms were held in that search, so it can miss a state that is lower only once they have moved. For the states that count it found none more than 0.03 eV lower.", "With r²SCAN, VASP also relaxed the states that are stable or nearly so in a larger supercell, of 144 atoms whose images lie 12.4 Å apart, and corrected them likewise. That changed their energies by −0.06 eV at +2, −0.07 eV at +1, −0.08 eV at 0 and −0.08 eV at −1. DD-RSH-CAM wasn't run in that cell, and its energies at those charges are given the same changes. Any other charge takes the change of the nearest one that was repeated.", "As the Fermi level rises through the gap, the defect's charge seems to go from +3 to +1, then 0, then −1. (+3/+1) isn't settled, and came out 0.44 eV above the valence-band top and 3.82 eV below the conduction-band bottom. It takes more than one electron at once, but there the charge +2 lies 0.00 eV higher, so near that a negative U isn't shown. (+1/0) lies 1.15 eV above the valence-band top and 3.10 eV below the conduction-band bottom. (0/−1) lies 2.12 eV above the valence-band top and 2.14 eV below the conduction-band bottom.", "Counting from the valence-band top, the study from r²SCAN's energies, in HSE06's gap of 3.7 eV, has (+2/+1) at 1.08 eV; (+1/0) at 1.77 eV; (0/−1) at 2.42 eV. That puts (+2/+1) 2.63 eV, (+1/0) 1.94 eV and (0/−1) 1.29 eV below HSE06's conduction-band bottom.", "At a charge of +3, with one unpaired electron and 58% of the atoms' spin on one Mn, it has 4 N at 1.82 to 1.96 Å, where Y had 4 N at 2.12 to 2.21 Å. At a charge of +1, with three unpaired electrons and 81% of the atoms' spin on one Mn, it has 4 N at 1.88 to 1.99 Å, where Y had 4 N at 2.12 to 2.21 Å. At a charge of 0, with four unpaired electrons and 90% of the atoms' spin on one Mn, it has 4 N at 1.90 to 2.10 Å, where Y had 4 N at 2.12 to 2.21 Å. At a charge of −1, with five unpaired electrons and 90% of the atoms' spin on one Mn, it has 4 N at 2.05 to 2.13 Å, where Y had 4 N at 2.12 to 2.21 Å.", "The defect's own relaxation in DD-RSH-CAM gained 0.83 eV at +4, 0.68 eV at +3, 0.11 eV at +2, 0.07 eV at +1, 0.04 eV at 0, 0.04 eV at −1 and 0.07 eV at −2.", "At a charge of 0 the defect can capture an electron from the conduction-band bottom, which frees 2.14 eV. The atoms then move, by 1.2 amu^½ Å in mass-weighted distance, and give 0.82 eV to phonons, so the emission peaks at 1.32 eV. Of that relaxation, 0.22 eV is the correction for the cell's size, mostly for the ions' polarisation beyond it. The motion and its forces are only those within the cell. By the forces that set off that motion, the phonons' mean energy is 87 meV, and so the Huang–Rhys factor is 9.5. That makes the band 0.63 eV wide at half its height in the cold, and 0.65 eV at 300 K. The two states' parabolas cross 0.53 eV up, which is the classical barrier to capture without light. Any error in DD-RSH-CAM's gap passes into these energies. Stiff modes rule the phonons' mean energy, so the Huang–Rhys factor is a lower bound. This isn't the light of a transition within Mn's own d or f shells, which wasn't calculated. This hybrid's light, as it's calculated here, wasn't checked against measurement.", "Where Mn has a partly filled d or f shell, its levels are less sure, since its starting structures and spins come from semilocal functionals, and a hybrid too can misplace such a shell.", "The search can miss holes that are trapped on separate anions, and the hybrid was given a further start for them only where its notes say so, on one choice of atoms. So a state with several holes may lie lower than any here, by some tenths of an eV or more, which would move or add levels on the valence band's side."]}, "run_times": ["HSE06 single point, with a search for lower states, in our DFT code, 2 runs (72 atoms): 175 to 500 s each on 8 vCPUs (AMD EPYC, Intel Xeon).", "HSE06 relaxation, with a search for lower states, in our DFT code, 9 runs (72 atoms): 117 to 1,918 s each on 8 vCPUs (AMD EPYC, Intel Xeon).", "HSE06 band edges of the host in our DFT code (8 atoms): 15 s on 16 vCPUs (AMD EPYC).", "HSE06 relaxation of the host's own cell in our DFT code (8 atoms): 34 s on 8 vCPUs (AMD EPYC).", "HSE06 band edges of the host in our DFT code (8 atoms): 35 s on 8 vCPUs (Intel Xeon).", "DD-RSH-CAM single point, with a search for lower states, in our DFT code, 2 runs (72 atoms): 261 to 561 s each on 8 vCPUs (AMD EPYC, Intel Xeon).", "DD-RSH-CAM relaxation, with a search for lower states, in our DFT code, 10 runs (72 atoms): 179 to 3,634 s each on 8 vCPUs (AMD EPYC, Intel Xeon).", "DD-RSH-CAM band edges of the host in our DFT code (8 atoms): 25 s on 16 vCPUs (AMD EPYC).", "DD-RSH-CAM relaxation of the host's own cell in our DFT code (8 atoms): 42 s on 8 vCPUs (AMD EPYC).", "DD-RSH-CAM band edges of the host in our DFT code (8 atoms): 39 s on 8 vCPUs (AMD EPYC).", "HSE06 single point of a reference in our DFT code, 2 runs (2 to 29 atoms): 66 to 1,140 s each on 8 vCPUs (AMD EPYC, Intel Xeon).", "r²SCAN single point, with a search for lower states, in our DFT code, 5 runs (72 atoms): 29 to 190 s each on 8 vCPUs (AMD EPYC, Intel Xeon).", "r²SCAN single point of a reference in our DFT code, 2 runs (2 to 29 atoms): 10 to 81 s each on 8 vCPUs (AMD EPYC, Intel Xeon)."]}